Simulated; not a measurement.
{"title": "SiHCl₃(g) → SiHCl₂* + Cl*, at an adatom and the nearest rest atom (bare Ge and bare Ge) on Ge(111)-2×2 with adatoms", "sort": "dissociative adsorption", "process": "epitaxy on Ge from the vapour, or its doping, pretreatment or contamination", "equation": "SiHCl₃(g) → SiHCl₂* + Cl*", "surface": "Ge(111)-2×2 with adatoms: one adatom over a second-layer atom (the T4 site) and one rest atom in each 2×2 unit, as a model of the clean face's larger reconstruction. It is clean. The site is an adatom and the nearest rest atom (Ge and Ge), which are bare. In the equation, * marks a group on the surface.", "molecules": ["trichlorosilane"], "series": [{"series": "dissociative adsorption, as the crystal changes (reaction: SiHCl₃(g) → SiHCl₂* + Cl*; face: (111)-2×2 with adatoms; cover of the other sites: none; site: an adatom and the nearest rest atom)", "what_changes": "the crystal", "here": "Ge, at an adatom and the nearest rest atom (bare Ge and bare Ge)"}, {"series": "dissociative adsorption, as the reaction changes (crystal: Ge; face: (111)-2×2 with adatoms; cover of the other sites: none; at an adatom and the nearest rest atom (bare Ge and bare Ge))", "what_changes": "the reaction", "here": "SiHCl₃(g) → SiHCl₂* + Cl*"}], "method": {"slab": "The slab has 8 atomic layers, and was built at the bulk's r²SCAN+rVV10 lattice constants. Its lowest two layers are held, as is the underside's ending of H. The top's reconstruction and cover were chosen, and weren't tested against others. For this record DFT relaxed all but the 36 held atoms of the slab's 111 (Ge₉₉H₁₂), in a periodic cell of 13.86 by 13.86 Å at 60° (1.66 nm²) that is 30 Å high.", "dft": "Plane-wave PAW DFT in our DFT code, with a cutoff of 510 eV (around which the plane waves fade out), a 2×2 mesh of k-points shifted from Γ by 0.5 and 0.5 of a step, Gaussian smearing of 0.02 eV and a dipole correction. Each gas is one molecule in a box, at the same cutoff. Structures were converged on r²SCAN+rVV10's own forces, to 0.03 eV/Å unless a doubt says otherwise, by our optimiser, in which a learned potential only chooses the next point. Each energy is then a single point with a search for lower electronic states, magnetic ones included. The values in HSE06-D3(BJ), rev-vdW-DF2 and RPBE are such single points on r²SCAN+rVV10's structures, and not those methods' own minima or saddles. RPBE has no dispersion term, so can put a state that dispersion binds, as it does a large adsorbed molecule, far too high.", "search": "Paths were searched with the potential PET-MAD (PET-MAD-S 1.6, learned from r²SCAN without spin), with D3(BJ) added. From 4 choices of reacting atoms it relaxed 135 poses with the bonds half made, tried to climb from 25 of them to saddles, and drove the bonds from 10 other starts, and found 6 paths, repeats included. The choices were of these sorts: SiHCl₂ goes to the Ge adatom and Cl to the Ge rest atom; SiHCl₂ goes to the Ge rest atom and Cl to the Ge adatom. 2 of the lowest paths were then tried in DFT. The record gives one that runs downhill from the gas if there is one, and otherwise the lowest, preferring those without side reactions. Each saddle has a negative curvature in DFT, and was followed down on both sides. A lower path, or another reaction altogether, may exist. Any barrier between the gas and the path's start wasn't searched for in DFT.", "zero_point_terms": "They are harmonic, from the vibrations of 14 atoms at and around the reacting bonds, with all the others held. Each is for r²SCAN+rVV10's own states, and needn't suit a method whose value is between others.", "warnings": "The optimiser's points go through the program's interface for dynamics, which can warn of a trajectory's energy whenever the search jumps to an unrelated structure. A real change of electronic state at a given structure shows against its single point, and is then listed as a doubt."}, "known_errors": ["This sort of step missed our check against measurements. Against 3 measured activation energies of hydrides' and HCl's sticking on Si(001) and Ge(001), with zero-point terms added and the lowest of our mechanisms for each, r²SCAN+rVV10 was off by 0.33 eV on average (98% of their mean size), and too low in each. On the same structures the error was 0.26 eV (77%) in HSE06-D3(BJ), 0.21 eV (62%) in rev-vdW-DF2, 0.19 eV (57%) in RPBE. An apparent activation energy of sticking is only a rough measure of the saddle's energy from the gas.", "In 94 random steps of this kind, a second search with two to four times the tries found a path more than 0.1 eV lower, or one with no barrier, in 6, where barriers averaged 1.0 eV. Six slower ones hadn't ended, and neither search can find a mechanism that wasn't among its routes.", "On our structures, mostly of non-metals, VASP's single points repeated 133 of r²SCAN+rVV10's barriers to 0.008 eV on average (1% of their mean size), and 159 reaction energies to 0.012 eV (1%). A finer k-mesh moved such values by under 0.01 eV on average (under 1%), and by 0.17 eV at most.", "Energies are electronic ones, extrapolated to no smearing, with no zero-point, thermal or entropy terms and no spin–orbit coupling. They hold for this slab and coverage, and the slab's size wasn't varied for this case."], "reacting_bonds": {"site_and_mechanism": "SiHCl₂ goes to the Ge adatom and Cl to the Ge rest atom", "bonds_to_form": ["Si112–Ge110", "Cl113–Ge3"], "bonds_to_break": ["Si112–Cl113"]}, "outcome": "One saddle was found on the path.", "values": [{"quantity": "barrier", "definition": "The energy of the saddle less that of the path's start.", "eV": {"r²SCAN+rVV10": 1.27, "HSE06-D3(BJ)": 1.38, "rev-vdW-DF2": 1.19, "RPBE": 1.1}, "agreement": "The slab's 3 methods with dispersion span 0.19 eV, or 15% of r²SCAN+rVV10's value.", "zero_point_term_to_add_eV": {"r²SCAN+rVV10": -0.02}}, {"quantity": "saddle's energy from the gas", "definition": "The energy of the saddle less that of the reactants apart. It's negative where the saddle lies below the gas's level.", "eV": {"r²SCAN+rVV10": 0.81, "HSE06-D3(BJ)": 0.75, "rev-vdW-DF2": 0.77, "RPBE": 1.39}, "agreement": "The slab's 3 methods with dispersion agree on the sign, and span 0.06 eV, or 7% of r²SCAN+rVV10's value. RPBE, without dispersion, has the same sign as r²SCAN+rVV10.", "zero_point_term_to_add_eV": {"r²SCAN+rVV10": -0.01}}, {"quantity": "reverse barrier", "definition": "The energy of the saddle less that of the path's end.", "eV": {"r²SCAN+rVV10": 1.62, "HSE06-D3(BJ)": 1.81, "rev-vdW-DF2": 1.35, "RPBE": 1.58}, "agreement": "The slab's 3 methods with dispersion span 0.46 eV, or 28% of r²SCAN+rVV10's value.", "zero_point_term_to_add_eV": {"r²SCAN+rVV10": -0.02}}, {"quantity": "largest rise", "definition": "Each method's own largest rise from one state to a later one, between the reactants and the products, among the states that it calculated. In r²SCAN+rVV10 it's from the path's start to the saddle.", "eV": {"r²SCAN+rVV10": 1.27, "HSE06-D3(BJ)": 1.38, "rev-vdW-DF2": 1.19, "RPBE": 1.39}, "agreement": "The slab's 3 methods with dispersion span 0.19 eV, or 15% of r²SCAN+rVV10's value.", "zero_point_term_to_add_eV": {"r²SCAN+rVV10": -0.02}}, {"quantity": "adsorption energy", "definition": "The energy of the path's start less that of the reactants apart. It's negative where the gas binds, before it reacts. Only places near the reacting sites were searched.", "eV": {"r²SCAN+rVV10": -0.46, "HSE06-D3(BJ)": -0.64, "rev-vdW-DF2": -0.41, "RPBE": 0.29}, "agreement": "The slab's 3 methods with dispersion agree on the sign, and span 0.23 eV, or 50% of r²SCAN+rVV10's value. RPBE, without dispersion, has the opposite sign to r²SCAN+rVV10.", "zero_point_term_to_add_eV": {"r²SCAN+rVV10": 0.01}}, {"quantity": "reaction energy", "definition": "The energy of the path's end less that of the reactants apart. It's negative where the step releases energy. The product is the minimum in which this path ends, and may not be the lowest.", "eV": {"r²SCAN+rVV10": -0.81, "HSE06-D3(BJ)": -1.06, "rev-vdW-DF2": -0.57, "RPBE": -0.19}, "agreement": "The slab's 3 methods with dispersion agree on the sign, and span 0.49 eV, or 60% of r²SCAN+rVV10's value. RPBE, without dispersion, has the same sign as r²SCAN+rVV10.", "zero_point_term_to_add_eV": {"r²SCAN+rVV10": 0.01}}, {"quantity": "reaction energy to the lowest product found", "definition": "The same equation's energy, to the lowest product of a separate search over sites and conformers, which a learned potential proposed and DFT relaxed. No path to that product was calculated. This case's series take this value. Its route or site, before it relaxed: SiHCl₂ goes to the Ge rest atom and Cl to the Ge adatom. In it Ge3 is bonded to Si112, Ge15, Ge14 and Ge17; Ge110 is bonded to Cl113, Ge2, Ge6, Ge4 and Ge16; Si112 is bonded to H116, Cl115, Cl114 and Ge3; Cl113 is bonded to Ge110.", "eV": {"r²SCAN+rVV10": -1.1, "HSE06-D3(BJ)": -1.4, "rev-vdW-DF2": -0.86, "RPBE": -0.25}, "agreement": "The slab's 3 methods with dispersion agree on the sign, and span 0.54 eV, or 49% of r²SCAN+rVV10's value. RPBE, without dispersion, has the same sign as r²SCAN+rVV10."}], "rate_constants": {"about": "log₁₀ of rates in s⁻¹ over one saddle at one site, by harmonic transition-state theory. Each takes its method's energies, and r²SCAN+rVV10's quantum vibrations of the atoms that the zero-point terms cover, with those under 50 cm⁻¹ raised to that. The spread is that of the methods with dispersion. It isn't the whole error, since tunnelling, other paths, anharmonic motion and the other atoms' entropy are left out. None is given where a barrier is too low for the theory, or from a molecule that the method binds by under 3kT. They haven't been checked against measurements, and aren't rates of growth or etching.", "tables": [{"of": "From the gas over the saddle. It's for a free site and an ideal gas at 1 Torr, and holds while adsorbed molecules mostly desorb again. None is given where they would mostly fill the site.", "rates": [{"celsius": 300, "log10_per_second": {"r²SCAN+rVV10": -6.3, "HSE06-D3(BJ)": -5.7, "rev-vdW-DF2": -5.9, "RPBE": -11.3}, "spread_in_decades": 0.6}, {"celsius": 400, "log10_per_second": {"r²SCAN+rVV10": -5.1, "HSE06-D3(BJ)": -4.6, "rev-vdW-DF2": -4.8, "RPBE": -9.4}, "spread_in_decades": 0.5}, {"celsius": 500, "log10_per_second": {"r²SCAN+rVV10": -4.2, "HSE06-D3(BJ)": -3.7, "rev-vdW-DF2": -3.9, "RPBE": -7.9}, "spread_in_decades": 0.5}]}, {"of": "From the path's start over the saddle. The molecule can desorb instead, so this doesn't rank gases by how readily they react.", "rates": [{"celsius": 300, "log10_per_second": {"r²SCAN+rVV10": 1.1, "HSE06-D3(BJ)": 0.2, "rev-vdW-DF2": 1.9, "RPBE": null}, "spread_in_decades": 1.7}, {"celsius": 400, "log10_per_second": {"r²SCAN+rVV10": 2.8, "HSE06-D3(BJ)": 1.9, "rev-vdW-DF2": 3.4, "RPBE": null}, "spread_in_decades": 1.5}, {"celsius": 500, "log10_per_second": {"r²SCAN+rVV10": 4.0, "HSE06-D3(BJ)": 3.3, "rev-vdW-DF2": 4.6, "RPBE": null}, "spread_in_decades": 1.3}]}, {"of": "Backwards from the path's end over the saddle.", "rates": [{"celsius": 300, "log10_per_second": {"r²SCAN+rVV10": -1.1, "HSE06-D3(BJ)": -2.8, "rev-vdW-DF2": 1.3, "RPBE": -0.8}, "spread_in_decades": 4.1}, {"celsius": 400, "log10_per_second": {"r²SCAN+rVV10": 1.0, "HSE06-D3(BJ)": -0.5, "rev-vdW-DF2": 3.0, "RPBE": 1.3}, "spread_in_decades": 3.5}, {"celsius": 500, "log10_per_second": {"r²SCAN+rVV10": 2.6, "HSE06-D3(BJ)": 1.3, "rev-vdW-DF2": 4.3, "RPBE": 2.8}, "spread_in_decades": 3.0}]}]}, "notes": ["Where two minima follow each other on the path, the saddle between them wasn't located. They can differ in conformation or in bonding."], "states": {"about": "All of these are r²SCAN+rVV10's, unless a key names another method. An atom's number is its place in the cell, and a bonded neighbour is any atom within about 1.3 times the sum of the covalent radii, which at a saddle can be a mere contact. Energies count from the surface before the step, with any arriving gas far away. An imaginary wavenumber is from DFT's curvature along a direction that the optimiser's model gave, so its size is a lower limit. Stiff vibrations are the harmonic ones above 1300 cm⁻¹, of the atoms around the reacting bonds alone. Bader's charges are left out where their basins were doubtful, and on a slab with covalent bonds between like atoms, where their signs can mislead. Löwdin's are on another scale, and are too positive by the electrons that their orbitals miss, as their mean shows. A slab's gap and edges are those of the whole thin slab at its k-points, surface states and underside included, so they aren't the material's own. Those points omit Γ, so they can overstate even the slab's gap, and serve only to compare states. Where a molecule has no bound empty level, its LUMO is a state of its box. The dipole is the whole cell's, and is positive where its positive end is on top.", "in_order": [{"state": "the surface before the step", "is": "a minimum", "bonded_neighbours_Å": {"Ge3": "Ge14 2.48, Ge17 2.48, Ge15 2.48", "Ge110": "Ge16 2.59, Ge2 2.62, Ge4 2.63, Ge6 2.63"}, "loewdin_charges_e": {"Ge3": -0.09, "Ge110": 0.11, "mean of all atoms": 0.03}, "gap_eV": {"r²SCAN+rVV10": 0.6, "HSE06-D3(BJ)": 0.87}, "band_edges_from_the_vacuum_eV": {"r²SCAN+rVV10": {"highest_filled": -4.81, "lowest_empty": -4.21}, "HSE06-D3(BJ)": {"highest_filled": -4.88, "lowest_empty": -4.01}}, "dipole_e_Å": -0.26}, {"state": "the arriving gas", "is": "a molecule of SiHCl₃", "lengths_Å": {"Si112–Cl113": 2.03}, "stiff_vibrations_per_cm": [2303], "bonded_neighbours_Å": {"Si112": "H116 1.47, Cl115 2.03, Cl113 2.03, Cl114 2.03", "Cl113": "Si112 2.03"}, "loewdin_charges_e": {"Si112": 1.09, "Cl113": -0.22, "mean of all atoms": 0.07}, "homo_lumo_gap_eV": {"r²SCAN+rVV10": 7.45, "HSE06-D3(BJ)": 8.21}}, {"state": "the path's start", "is": "a minimum", "energy_eV": -0.46, "lengths_Å": {"Si112–Ge110": 5.22, "Cl113–Ge3": 3.76, "Si112–Cl113": 2.03}, "stiff_vibrations_per_cm": [2296], "bonded_neighbours_Å": {"Ge3": "Ge14 2.48, Ge15 2.48, Ge17 2.48", "Ge110": "Ge16 2.59, Ge6 2.62, Ge4 2.63, Ge2 2.63", "Si112": "H116 1.47, Cl115 2.03, Cl113 2.03, Cl114 2.03", "Cl113": "Si112 2.03"}, "loewdin_charges_e": {"Ge3": -0.11, "Ge110": 0.1, "Si112": 1.06, "Cl113": -0.2, "mean of all atoms": 0.03}, "gap_eV": {"r²SCAN+rVV10": 0.59, "HSE06-D3(BJ)": 0.87}, "dipole_e_Å": -0.09}, {"state": "intermediate 1", "is": "a minimum", "energy_eV": -0.37, "lengths_Å": {"Si112–Ge110": 4.54, "Cl113–Ge3": 3.84, "Si112–Cl113": 2.03}}, {"state": "the saddle", "is": "a saddle", "energy_eV": 0.81, "lengths_Å": {"Si112–Ge110": 2.71, "Cl113–Ge3": 2.77, "Si112–Cl113": 2.26}, "angles_deg": {"Cl113–Si112–Ge110": 76, "Si112–Cl113–Ge3": 165}, "imaginary_wavenumber_per_cm": 158, "stiff_vibrations_per_cm": [2247], "bonded_neighbours_Å": {"Ge3": "Ge14 2.42, Ge17 2.42, Ge15 2.44, Cl113 2.77", "Ge110": "Ge2 2.61, Ge6 2.62, Ge4 2.67, Ge16 2.79, Si112 2.71", "Si112": "H116 1.47, Cl115 2.08, Cl114 2.08, Cl113 2.26, Ge110 2.71", "Cl113": "Si112 2.26, Ge3 2.77"}, "loewdin_charges_e": {"Ge3": 0.09, "Ge110": 0.14, "Si112": 0.86, "Cl113": -0.23, "mean of all atoms": 0.03}, "gap_eV": {"r²SCAN+rVV10": 0.48, "HSE06-D3(BJ)": 0.68}, "dipole_e_Å": -0.63}, {"state": "the path's end", "is": "a minimum", "energy_eV": -0.81, "lengths_Å": {"Si112–Ge110": 2.39, "Cl113–Ge3": 2.2, "Si112–Cl113": 5.04}, "stiff_vibrations_per_cm": [2231], "bonded_neighbours_Å": {"Ge3": "Cl113 2.20, Ge14 2.43, Ge17 2.43, Ge15 2.43", "Ge110": "Si112 2.39, Ge2 2.58, Ge6 2.58, Ge4 2.59, Ge16 2.89", "Si112": "H116 1.48, Cl114 2.05, Cl115 2.05, Ge110 2.39", "Cl113": "Ge3 2.20"}, "loewdin_charges_e": {"Ge3": 0.31, "Ge110": 0.02, "Si112": 0.83, "Cl113": -0.28, "mean of all atoms": 0.03}, "gap_eV": {"r²SCAN+rVV10": 0.52, "HSE06-D3(BJ)": 0.79}, "dipole_e_Å": -0.47}]}, "structures": {"about": "Positions in Å of the reacting groups and the atoms that hold them, with the vacuum along +z. The slab is periodic in its plane, so two bonded atoms may be printed a cell apart. The minima and saddles are r²SCAN+rVV10's.", "the path's start": "Ge2 9.29 0.11 18.03; Ge3 5.76 2.00 18.75; Ge4 12.59 2.01 18.03; Ge6 9.28 3.93 18.03; Ge14 6.84 0.15 17.50; Ge15 3.62 2.01 17.50; Ge16 10.38 2.02 16.87; Ge17 6.83 3.87 17.51; Ge110 10.38 2.02 19.46; Si112 8.13 5.94 22.07; Cl113 7.17 4.28 21.40; Cl114 10.05 5.93 21.41; Cl115 7.18 7.59 21.37; H116 8.12 5.95 23.54", "the saddle": "Ge2 9.33 0.13 18.09; Ge3 5.78 2.00 18.20; Ge4 12.48 2.00 18.17; Ge6 9.33 3.89 18.09; Ge14 6.94 0.01 17.45; Ge15 3.44 2.01 17.50; Ge16 10.37 2.01 16.86; Ge17 6.93 4.00 17.45; Ge110 10.26 2.01 19.65; Si112 8.97 2.07 22.04; Cl113 7.29 2.00 20.53; Cl114 10.10 0.39 22.51; Cl115 9.95 3.88 22.36; H116 8.01 2.07 23.15", "the path's end": "Ge2 9.39 0.20 18.11; Ge3 5.77 2.00 18.13; Ge4 12.47 2.00 18.11; Ge6 9.39 3.81 18.11; Ge14 6.97 -0.01 17.47; Ge15 3.43 2.01 17.45; Ge16 10.39 2.01 16.77; Ge17 6.97 4.01 17.47; Ge110 10.39 2.01 19.66; Si112 10.52 2.02 22.05; Cl113 5.78 2.00 20.33; Cl114 11.58 0.36 22.63; Cl115 11.53 3.71 22.61; H116 9.23 2.00 22.77"}, "run_times": ["relaxations with the learned potential PET-MAD and D3(BJ) (111 atoms): 57 s on 8 vCPUs (AMD EPYC).", "search for the step's paths with the learned potential PET-MAD and D3(BJ) (116 atoms): 4,194 s on 16 vCPUs (Intel Xeon).", "r²SCAN+rVV10 relaxation in our DFT code, with the learned potential PET-MAD choosing the steps, 7 runs (111 to 116 atoms): 97 to 415 s each on 16 vCPUs (AMD EPYC, AMD EPYC 9755, Intel Xeon).", "r²SCAN+rVV10 single point in our DFT code, with a search for lower electronic states, 11 runs (111 to 116 atoms): 331 to 1,061 s each on 16 vCPUs (AMD EPYC, AMD EPYC 9755, Intel Xeon).", "r²SCAN+rVV10 relaxation of a molecule in our DFT code, with the learned potential PET-MAD choosing the steps (5 atoms): 15 s on 8 vCPUs (AMD EPYC).", "r²SCAN+rVV10 single point of a molecule in our DFT code, with a search for lower electronic states (5 atoms): 18 s on 8 vCPUs (AMD EPYC).", "r²SCAN+rVV10 search for saddles and their ends in our DFT code, with the learned potential PET-MAD choosing the steps (116 atoms): 11,044 s on 16 vCPUs (AMD EPYC 9755).", "search for the lowest product with the learned potential PET-MAD and D3(BJ) (116 atoms): 205 s on 16 vCPUs (Intel Xeon).", "rev-vdW-DF2 single point in our DFT code, with a search for lower electronic states, 2 runs (111 to 116 atoms): 727 to 1,041 s each on 16 vCPUs (AMD EPYC 9755, Intel Xeon).", "RPBE single point in our DFT code, with a search for lower electronic states, 2 runs (111 to 116 atoms): 260 to 651 s each on 16 vCPUs (AMD EPYC, AMD EPYC 9755).", "HSE06-D3(BJ) single point in our DFT code, with a search for lower electronic states (116 atoms): 41 s on one H100.", "rev-vdW-DF2 single point of a molecule in our DFT code, with a search for lower electronic states (5 atoms): 12 s on 8 vCPUs (AMD EPYC).", "RPBE single point of a molecule in our DFT code, with a search for lower electronic states (5 atoms): 7 s on 8 vCPUs (AMD EPYC).", "HSE06-D3(BJ) single point of a molecule in our DFT code, with a search for lower electronic states (5 atoms): 16 s on 8 vCPUs (AMD EPYC).", "HSE06-D3(BJ) single point in our DFT code, with a search for lower electronic states (111 atoms): 1,882 s on 32 vCPUs (Intel Xeon).", "rev-vdW-DF2 single points on 3 structures in our DFT code, with a search for lower electronic states (116 atoms): 965 s on 16 vCPUs (AMD EPYC).", "RPBE single points on 3 structures in our DFT code, with a search for lower electronic states (116 atoms): 1,080 s on 16 vCPUs (Intel Xeon).", "HSE06-D3(BJ) single points on 3 structures in our DFT code, with a search for lower electronic states (116 atoms): 279 s on one H100.", "r²SCAN+rVV10 force constants by finite differences in our DFT code, 4 runs (111 to 116 atoms): 1,346 to 6,263 s each on 16 vCPUs (AMD EPYC, Intel Xeon).", "r²SCAN+rVV10 force constants by finite differences in our DFT code (5 atoms): 65 s on 8 vCPUs (AMD EPYC)."]}